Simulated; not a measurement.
{"formula": "FeGaGe", "space_group": "Fddd", "property": "orbital make-up of the electronic states", "method": {"name": "r²SCAN, with Löwdin's projections of the states", "program": "our DFT code", "known_error": "In our tests on 61 crystals, our DFT code and VASP agreed within 0.05 eV on a centre and 1 point on a share nine times in ten, but another choice of orbitals often changes a share by 10 to 60% of itself, and typically moves a centre by 0.1 eV, or by 0.3 for an early metal's d and 0.7 for a metal's p."}, "notes": ["Our DFT code projects the states on free atoms' orbitals, made orthogonal by Löwdin's method, and our own script averages over energy, so counts and shares are approximate.", "A shell's centre is the mean energy of the middle 80% of its filled states, over all its element's atoms, and its marks are the means around their 10% and 90% points. Its count includes its share of the bonds, so a formally empty shell has one too.", "Energies are from the Fermi level, and states are counted down to −12 eV, or −17 for Ga 4s, Ga 4p, Ge 4s and Ge 4p. A shell may have gaps between its marks, so its centre is a mean and needn't be a level. Weight in a distant band can pull a mark far out, and the centre too.", "Densities of states are of both spins, and are converged to about 5%, except beside narrow peaks and in dips. Those at the Fermi level are averaged over about 0.1 eV, so beside a steep edge they take in its tail.", "The rest of the states lies in shells that aren't named, such as most elements' outer s, or in no orbital, as between the atoms. Most metals' empty p shells aren't projected on, so their neighbours' counts and shares take in part of that weight.", "The remaining notes are on the crystal's structure and ground state.", "r²SCAN puts the magnetic metals Cr, Fe and Co too low in energy beside many of their compounds, so one that has been made can seem unstable, most of all where that element is among its competing phases.", "r²SCAN can give a metal moments that are too large, or that the real one lacks, and can choose the wrong order."], "values": {"filled_shells": {"Fe 3d": {"electrons_per_atom": 6.9, "centre_eV": -2.68, "lower_mark_eV": -4.8, "upper_mark_eV": -0.9}, "Ga 4s": {"electrons_per_atom": 1.2, "centre_eV": -6.37, "lower_mark_eV": -10.3, "upper_mark_eV": -2.0}, "Ga 4p": {"electrons_per_atom": 2.1, "centre_eV": -4.48, "lower_mark_eV": -10.5, "upper_mark_eV": -1.1}, "Ge 4s": {"electrons_per_atom": 1.5, "centre_eV": -8.79, "lower_mark_eV": -11.9, "upper_mark_eV": -3.5}, "Ge 4p": {"electrons_per_atom": 2.7, "centre_eV": -4.26, "lower_mark_eV": -9.0, "upper_mark_eV": -1.2}}, "states_at_the_fermi_level_per_eV_per_atom": 0.47, "mean_states_per_eV_per_atom_in_ranges_from_the_fermi_level": {"−1.5 to 0 eV": 0.48, "−0.3 to 0 eV": 0.44, "0 to 0.3 eV": 0.47, "0 to 1.5 eV": 0.6}, "shares_at_the_fermi_level_percent": {"Fe 3d": 59, "Ge 4p": 16, "Ga 4p": 13, "Ga 4s": 4, "Ge 4s": 4, "the rest": 4}, "states_at_the_fermi_level_per_eV_per_atom_of_its_element": {"Fe 3d": 0.84, "Ga 4s": 0.063, "Ga 4p": 0.19, "Ge 4s": 0.051, "Ge 4p": 0.23}}, "structure": {"origin_choice": 2, "cell": {"a": 5.052, "b": 8.643, "c": 16.025}, "sites": [["Fe", "16g", 0.125, 0.125, 0.2527], ["Ga", "16g", 0.125, 0.125, 0.5361], ["Ge", "16f", 0.125, 0.2899, 0.125]], "relaxed_in": "r²SCAN", "starting_structure": "a calculated one from the Materials Project"}, "ground_state": {"method": "r²SCAN", "program": "our DFT code", "energy_above_hull_meV_per_atom": 107, "magnetic_order": "ferromagnetic"}, "notes_on_the_results": {"notes": ["Within 1.5 eV of the Fermi level the density of states, per eV and atom and averaged over about 0.1 eV, is highest (0.74) at the lower end of that range. Within 1.5 eV of the Fermi level it is lowest (0.33) at −0.45 eV."]}, "run_times": {"this_property": ["Our DFT code, r²SCAN single point with density of states (12 atoms, 9×9×9 k-mesh, 16×16×16 k-mesh for the density of states, spin-polarised): 2.3 min on 16 vCPUs (AMD EPYC)."]}}